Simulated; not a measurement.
{"formula": "CsSrCl3", "space_group": "P4/mbm", "property": "Bader charges", "method": {"name": "r²SCAN+rVV10, with Bader's analysis of the density", "program": "our DFT code", "known_error": "In our tests on over 100 crystals, our DFT code's and VASP's mean charges of an element differed by 0.01 e in the median, and by about 0.3 e at most, in perchlorates, where our DFT code's match a calculation with all the electrons."}, "notes": ["A Bader charge is not an oxidation state: in a salt it's usually smaller, and in an alloy it also counts how the atoms share the space.", "Our own script averages the atoms' charges, and gives any maximum of the density on a bond between two like atoms of a non-metal or metalloid to those atoms.", "The remaining notes are on the crystal's structure and ground state.", "The gap of a halide in r²SCAN+rVV10 is typically 25 to 35% too narrow, by our tests."], "structure": {"cell": {"a": 7.775, "c": 5.727}, "sites": [["Cs", "2c", 0, 0.5, 0.5], ["Sr", "2a", 0, 0, 0], ["Cl", "2b", 0, 0, 0.5], ["Cl", "4g", 0.1861, 0.6861, 0]], "relaxed_in": "r²SCAN+rVV10", "starting_structure": "a calculated one from the Materials Cloud three-dimensional crystals database, as copied in the data set Massive Atomic Diversity"}, "values": {"mean_charges_e": {"Cs": 0.88, "Sr": 1.62, "Cl": -0.83}, "mean_basin_volumes_Å3": {"Cs": 41.0, "Sr": 18.2, "Cl": 37.5}}, "ground_state": {"method": "r²SCAN+rVV10", "program": "our DFT code", "energy_above_hull_meV_per_atom": 21, "magnetic_order": "none"}, "run_times": {"this_property": ["Our DFT code, r²SCAN+rVV10 single point with Bader charges (10 atoms, 175 k-points): 13 s on 4 vCPUs (AMD EPYC)."]}}